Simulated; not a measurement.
{"formula": "Hf5Sb3", "space_group": "Pnma", "property": "Mössbauer parameters", "of": {"nucleus": "121Sb"}, "method": {"name": "r²SCAN", "program": "dft", "known_error": "In our tests its isomer shifts missed 16 measured ones by 0.5 mm/s on average, and its quadrupole couplings missed 83 measured ones of various elements, three of them Sb's, by 10% in the median."}, "notes": ["The parameters are for atoms at rest. Velocities are for the γ ray of 37.13 keV. The coupling is eQVzz, for the ground level's tabulated quadrupole moment Q of −543 mb (Stone, IAEA, INDC(NDS)-0833, 2021). A site's number counts its element's sites in the structure's order.", "The isomer shift is against InSb, from the density at the nucleus by a straight line that is fitted to the measured shifts of 16 sites. In our tests that line put InSb itself at +0.47 mm/s, and not at zero. How well it ranks similar crystals hasn't been tested.", "Spin–orbit coupling is left out, which can move the gradients at and beside Hf and Sb. In our tests it moved some heavy elements' by next to nothing, and Bi's in Bi₂Se₃ by over half.", "The remaining notes are on the crystal's structure and ground state.", "A real form can lie above another if it is made at high pressure or temperature. DFT can also misrank two forms, as r²SCAN puts rutile above anatase, and hcp Co above bcc."], "caution": "The crystal's structure or ground state is in some doubt; see the notes after the results.", "values": {"sites": {"Sb1": {"isomer_shift_mm_per_s": 2.43, "quadrupole_coupling_mm_per_s": -3.17, "Vzz_1e21_V_per_m2": 7.24, "asymmetry": 0.13, "Vzz_axis": "at 85° to its shortest bond (to Hf)"}, "Sb2": {"isomer_shift_mm_per_s": 2.37, "quadrupole_coupling_mm_per_s": -2.84, "Vzz_1e21_V_per_m2": 6.47, "asymmetry": 0.72, "Vzz_axis": "towards a neighbouring Hf"}}, "mean_isomer_shift_mm_per_s": 2.39}, "structure": {"cell": {"a": 7.416, "b": 8.773, "c": 10.772}, "sites": [["Hf", "4c", 0.028, 0.25, 0.0113], ["Hf", "4c", 0.1956, 0.25, 0.2765], ["Hf", "4c", 0.363, 0.25, 0.7853], ["Hf", "8d", 0.1977, 0.0569, 0.5621], ["Sb", "4c", 0.4197, 0.25, 0.045], ["Sb", "8d", 0.0754, 0.0087, 0.826]], "relaxed_in": "r²SCAN", "starting_structure": "a calculated one from the Materials Project"}, "ground_state": {"method": "r²SCAN", "program": "dft", "energy_above_hull_meV_per_atom": 20, "magnetic_order": "none"}, "notes_on_the_results": {"notes": ["By Löwdin's projections, Sb1's valence shell holds 1.40 s and 3.70 p electrons, of which the p orbital along the axis of Vzz holds 1.20 electrons, and the two across it 1.25 each on average; Sb2's valence shell holds 1.43 s and 3.66 p electrons, of which the p orbital along the axis of Vzz holds 1.20 electrons, and the two across it 1.23 each on average. These counts move charge from anions to cations, so they compare only between sites with like neighbours, and to about 0.03 electron. In our tests an imbalance of under 0.2 electron followed the gradient poorly. In a few test crystals an s electron was worth about −19 mm/s of shift, and a p electron +1.", "The remaining notes are on the crystal's structure and ground state.", "The crystal lies 20 meV per atom above another structure of this formula, one built by analogy with a form of Hf₅Si₂Sb, in space group I4/mcm."]}, "run_times": {"this_property": ["r²SCAN single point with electric field gradients, 2 runs (32 atoms): 40 s (72 k-points) and 89 s (144 k-points) on 16 vCPUs.", "r²SCAN single point (32 atoms, 144 k-points): 78 s on 16 vCPUs (AMD EPYC).", "Together these used 55 vCPU-minutes."]}}